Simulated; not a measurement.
{"formula": "C4H16B2N2", "space_group": "P-1", "property": "effective masses", "method": {"name": "r²SCAN+rVV10 without spin–orbit coupling or phonons, as the bare bands' conductivity masses, averaged over each edge's carriers at 300 K", "program": "The DFT code and BoltzTraP2 26.3.1", "known_error": "We have no test on crystals of molecules, whose masses depend strongly on the functional, and whose real carriers often hop as small polarons."}, "notes": ["A carrier's mass is the harmonic mean over directions.", "The distance to the next band is the least at one k-point, among the states within 0.1 eV of the edge.", "Coordinates of k are in the reciprocal axes of the conventional cell.", "The remaining notes are on the crystal's structure and ground state.", "In a crystal of molecules, the gap in r²SCAN+rVV10 was typically 35 to 45% narrower than by G₀W₀ in our tests."], "values": {"electron_mass_mₑ": 1.5, "electron_masses_by_direction_mₑ": {"at 21° from b": 0.94, "at 12° from c": 1.3, "at 7° from the normal to the bc plane": 6.0}, "electron_density_of_states_mass_mₑ": 3.0, "effective_density_of_conduction_states_at_300_K_per_cm3": 1.3e+20, "conduction_bottom_at": "near k = (−0.19, 0.44, 0.45)", "distance_to_the_next_conduction_band_eV": 0.1, "hole_mass_mₑ": 1.3, "hole_masses_by_direction_mₑ": {"at 9° from [011]": 0.73, "at 5° from [01−1]": 1.6, "at 3° from the normal to the bc plane": 3.4}, "hole_density_of_states_mass_mₑ": 1.5, "effective_density_of_valence_states_at_300_K_per_cm3": 4.6e+19, "valence_top_at": "Γ", "distance_to_the_next_valence_band_eV": 1.12}, "structure": {"cell": {"a": 5.623, "b": 5.838, "c": 6.137, "alpha": 80.11, "beta": 81.91, "gamma": 66.43}, "sites": [["C", "2i", 0.1759, 0.1672, 0.1723], ["C", "2i", 0.2856, 0.6707, 0.7304], ["H", "2i", 0.1637, 0.7107, 0.316], ["H", "2i", 0.1425, 0.1387, 0.0095], ["H", "2i", 0.2261, 0.1517, 0.6002], ["H", "2i", 0.1776, 0.3552, 0.1622], ["H", "2i", 0.2905, 0.4804, 0.738], ["H", "2i", 0.3171, 0.6991, 0.894], ["H", "2i", 0.3635, 0.0276, 0.2214], ["H", "2i", 0.44, 0.6922, 0.6111], ["B", "2i", 0.0192, 0.1381, 0.5889], ["N", "2i", 0.0318, 0.8572, 0.662]], "relaxed_in": "r²SCAN+rVV10", "starting_structure": "a measured one from the Crystallography Open Database"}, "ground_state": {"method": "r²SCAN+rVV10", "program": "dft", "energy_above_hull_meV_per_atom": 228, "magnetic_order": "none"}, "notes_on_the_results": {"notes": ["The remaining notes are on the crystal's structure and ground state.", "Its volume ends 8% smaller than in the measured structure from which it began. The calculation leaves out thermal and zero-point expansion."]}, "run_times": {"this_property": ["r²SCAN+rVV10 single point with band energies, 6 runs (24 atoms, 60 k-points): from 7 s (bands at 170 k-points) to 10 s (bands at 320 k-points) on 16 vCPUs (AMD EPYC), summing to 48 s.", "BoltzTraP2, band interpolation and Boltzmann transport (24 atoms, 3 bands, 682 irreducible k-points): 9 s on 4 vCPUs (AMD EPYC).", "Together these used 13 vCPU-minutes."]}}